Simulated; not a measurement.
{"formula": "MnPdAuZn", "space_group": "I-4m2", "property": "Mössbauer parameters", "of": {"nucleus": "197Au"}, "method": {"name": "r²SCAN", "program": "dft", "known_error": "Those of linear gold(I) were 11 to 38% too small, and those of square-planar gold(III) up to 1.9 mm/s off, most of all where the measured one is near zero. These runs use the DFT code's usual PAW data, as the ground state did."}, "notes": ["The hyperfine field rests on the calculated magnetic order, leaves out its orbital and dipolar parts, which can be as large, and isn't given as a value. It has hardly been tested at this nucleus, and may be several times off.", "Spin–orbit coupling is left out, which can move the gradients at and beside Au. In our tests it moved some heavy elements' by next to nothing, and Bi's in Bi₂Se₃ by over half.", "The gradients are those of the magnetic state, whose order, uneven filling of the orbitals or slight distortion can give a site a gradient or an asymmetry that the structure's symmetry forbids.", "The line was fitted to shifts from −1.47 to +2.45 mm/s, so one outside that range may be further off.", "The remaining notes are on the crystal's structure and ground state.", "r²SCAN can give a metal moments that are too large, or that the real one lacks, and can choose the wrong order."], "caution": "The crystal's structure or ground state is in some doubt; see the notes after the results.", "values": {"sites": {"Au": {"isomer_shift_mm_per_s": null, "quadrupole_splitting_mm_per_s": 0.24, "Vzz_1e21_V_per_m2": 2.31, "asymmetry": 0.08, "Vzz_axis": "at right angles to c", "contact_hyperfine_field_T": null}}}, "structure": {"cell": {"a": 4.491, "c": 6.029}, "sites": [["Mn", "2a", 0, 0, 0], ["Pd", "2c", 0, 0.5, 0.25], ["Au", "2d", 0, 0.5, 0.75], ["Zn", "2b", 0, 0, 0.5]], "relaxed_in": "r²SCAN", "starting_structure": "a calculated one from the Alexandria database"}, "ground_state": {"method": "r²SCAN", "program": "dft", "energy_above_hull_meV_per_atom": 60, "magnetic_order": "antiferromagnetic"}, "notes_on_the_results": {"notes": ["The parameters are for atoms at rest. Velocities are for the γ ray of 77.3 keV. The splitting has the sign of eQVzz, for the ground level's tabulated quadrupole moment Q of +547 mb (Stone, IAEA, INDC(NDS)-0833, 2021).", "At Au the isomer shift comes out as +3.19 mm/s.", "At Au, a coarser mesh of k-points changes the quadrupole splitting by 0.03 mm/s.", "At Au the calculation gives a contact hyperfine field of zero.", "By Löwdin's projections in the DFT code, Au's d orbitals hold 9.72 electrons, and dxy + dx²−y² − (dxz + dyz)/2 − dz² is 0.00, with z along the axis of Vzz. These counts move charge from anions to cations, so they compare only between sites with like neighbours, and to about 0.03 electron. A positive imbalance makes Vzz more positive, but uneven p orbitals, which aren't counted, often outweigh it.", "The isomer shift is against a source in Pt, from the density at the nucleus by a straight line that is fitted to the measured shifts of 12 sites. It misses those by nearly a fifth of their range, so the shift isn't given as a value.", "The remaining notes are on the crystal's structure and ground state.", "The crystal's relaxation began in space group F-43m with 4 atoms in the primitive cell, and didn't keep that symmetry.", "A non-collinear magnetic order, of which none was calculated, is likely to be lower."]}, "run_times": {"this_property": ["r²SCAN single point with electric field gradients (16 atoms, 800 k-points, spin-polarised): 59 s on 16 vCPUs (Intel Xeon).", "r²SCAN single point with electric field gradients on a coarser k-mesh as a check (16 atoms, 392 k-points, spin-polarised): 5.0 min on 4 vCPUs (Intel Xeon).", "r²SCAN single point (16 atoms, 864 k-points, spin-polarised): 1.7 min on 16 vCPUs (Intel Xeon).", "Together these used 63 vCPU-minutes."]}}